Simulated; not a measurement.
{"property": "capture of carriers at a defect's level", "host": "α-quartz SiO₂", "formula": "SiO2", "space_group": "P3_221", "defect": "Zr on a site of Si next to an interstitial O", "symbol": "Zr_Si–O_i", "level": "(0/-1)", "series": ["Capture at the levels of Zr_Si–O_i in α-quartz SiO₂", "Capture at the (0/-1) level of Zr_Si in α-quartz SiO₂, alone and with a neighbouring defect", "Capture at the (0/-1) level of O_i in α-quartz SiO₂, alone and with a neighbouring defect"], "method": "Every value is calculated by DFT, and not measured, in our plane-wave PAW DFT code. Each is under its method's name: the screened hybrid HSE06; DD-r²SCAN, which is r²SCAN with a share of 1/ε∞ = 0.417 of unscreened exact exchange; the middle-range hybrid HISS; or plain r²SCAN, whose gap is too narrow. The cell has 144 sites, on r²SCAN's lattice, with one mean-value k-point and smooth cutoffs centred on 510 eV (HSE06 and HISS) and 540 eV (DD-r²SCAN and r²SCAN). Each charge's start came from a search of many sites, shapes and spins in r²SCAN and HSE06, on an earlier build. HSE06 relaxed those starts. To find two states that a downhill path joins, one charge's structure is then given the other charge and relaxed. Each method relaxed both states at those spins, and followed each along the line through the minima, with closed shells kept unpolarised. Lower electronic states were searched for at both minima's structures, and not at the other points. The points take a looser SCF tolerance than the default, which moved a test's energy by under 0.2 meV. Where the carrier leaves its orbital on the defect, the difference of the two curves is extended as a straight line. Levels have Kumagai and Oba's correction (Phys. Rev. B 89, 195205), and count from that method's own band edges. The ions beyond the cell are added, as a second vibration that a point charge displaces, to the relaxation energies, Huang–Rhys factors, light, barriers and cross-sections. Cross-sections follow Alkauskas, Yan and Van de Walle (Phys. Rev. B 90, 075202), on each method's anharmonic curves. All take HSE06's electron–phonon coupling with the bands within 26 meV of the edge, uncorrected for the cell's charge, and a point charge's Sommerfeld factor at HSE06's harmonic mean mass. That analysis is by our own code. There is no spin–orbit coupling, dispersion term, vibrational entropy or narrowing of the gap by vibrations.", "lab_check": {"result": "This kind missed most of the marks that were set before it was compared with measurements. Only its levels passed. The figures are HSE06's, mostly for Si, Ge and GaN, and no gate oxide or silicon nitride was checked.", "levels": "Passed in HSE06 and DD-r²SCAN, and missed in the other two. 55 of 57 were found, and missed by 0.13 eV on average (10% of the gap), and by up to 0.67. DD-r²SCAN's missed by 0.13, HISS's by 0.18 and r²SCAN's by 0.28. Differences within a host missed by 0.14 eV, which is 90% of their mean size, though those over 0.2 eV had the right sign in 93% of pairs. The only three in oxides (Ga₂O₃ and ZnO) were all about 0.4 eV too shallow (34 to 71% of their depth). HSE06's gaps of GaN and AlN are 8% too narrow, and the other hybrids' 5 to 16% too wide. Oxides' gaps may be further off.", "relaxation_energies": "Missed. 20 were too large by 0.17 eV on average (53% of the measured mean), as an offset and not a factor, and the other hybrids' were larger still. In GaN about 0.07 eV of that comes from how the measured ones are defined. Changes within a host were good to 28%, and those over 0.1 eV had the right sign in 96% of pairs. Ten phonon energies were 37% too low, largely as they leave out the ions beyond the cell.", "light": "Missed. All 16 energies were too low, by 0.45 eV on average (17%; DD-r²SCAN's missed by 12% and HISS's by 11%) and by up to 1.3 in ZnO, though changes over 0.2 eV within a host all had the right sign. Ten widths in GaN were within 11% on average, but their order was unreliable.", "cross_sections": "Missed badly. 30 of 44 got a value. The 16 that release under three times their relaxation energy were off by a median factor of 10, and by up to 10⁵. The other 14 were off by a median factor of about 6,000, and by up to 10¹⁰ or more, nearly all too low, as were all 7 at attractive centres.", "barriers": "Missed. The cross-sections' own had a value for only 11, which missed by 0.02 eV on average, or as much as their size. Of the 16 classical barriers on the curves, 8 were under 0.1 eV, and the rest were 0.12 to 2.3 eV. So a high barrier or a small cross-section here doesn't show that the real capture is slow."}, "known_error": "A random sample, of 69 levels of 25 defects, was repeated in HSE06 in a cell about twice as large, at one k-point. In gaps over 2 eV the levels moved by 0.3% of the gap on average, the relaxation energies by 1.5% of their mean and the barriers by 5% of theirs. In narrower gaps those were 1.3%, 7% and 27%, the last mostly in a few cases. Cross-sections typically moved under twofold, but at worst by over 10⁵ (in Ge). By the later, fuller set of those repeats, about one in nine distances between the minima, and one in seven Huang–Rhys factors, moved by 10% or more. Searching 26 crossings in all coordinates changed their barriers by about 20% of their mean, and lowered 5 by over 0.1 eV. In a small cell, VASP's HSE06 repeated 172 sums of the two relaxation energies to 0.3% of their mean in the wider gaps, and to 0.5% in the narrower. In one more it ended in another electronic state, and was 55% higher. A barrier that rests on an extended curve is rough. Searching 61 defects again, with three times the random moves, found a lower state at 7 of their 183 stable charges (4%).", "definitions": "Q is the mass-weighted distance along the straight line from the higher charge's minimum (x = 0) to the lower's (x = 1). A charge's relaxation energy is its energy at the other's structure above its own minimum. Its phonon energy is from the cell's curvature along Q about that minimum, and its Huang–Rhys factor counts the phonons in its relaxation. A barrier on the curves is the least classical energy at which the two states meet, with the carrier at its band's edge. Tunnelling or a crossing off the line can make a real activation energy far lower, and a repulsive centre's field adds to it. Marcus's is (released − λ)²/4λ, for the mean relaxation energy λ, where the two are within twofold. A capture is inverted if it releases more than the final charge's relaxation energy. Light's energies are vertical ones, between the level and that band's edge. They're given where they lie in the gap and both charges keep the carrier on the defect, and don't show that it glows. A width is at half height, for a Gaussian. It takes one vibration along the line for all those in the cell, and so is narrower than they would give wherever soft and stiff ones both take part. A cross-section is for direct capture by many phonons alone, into one final structure, and is the coefficient over √(3kT/m), with the density-of-states mass. It leaves out capture through excited or hydrogen-like states, other vibrations, Auger capture and light, so a real one can be far larger. The carrier is taken to be in its band, though many oxides trap holes by themselves. A host's atom between the sites, with an empty site beside it, has sometimes just swung aside by about 1 Å, with its bonds whole. A small v is a vacancy.", "notes_with_values_in_HSE06_unless_they_name_another_method": ["Some of these results are doubtful; see the notes after them."], "band_gap_eV": {"HSE06": 7.82, "DD-r²SCAN": 10.58, "HISS": 8.97, "r²SCAN": 6.61}, "level_above_valence_band_eV": {"HSE06": 3.7, "DD-r²SCAN": 5.29, "HISS": 4.43, "r²SCAN": 2.66}, "distance_between_the_minima_u½Å": {"HSE06": 4.23, "DD-r²SCAN": 4.61, "HISS": 4.9, "r²SCAN": 4.04}, "longest_move_of_an_atom_Å": {"HSE06": 0.47, "DD-r²SCAN": 0.58, "HISS": 0.64, "r²SCAN": 0.46}, "part_of_each_relaxation_energy_from_ions_beyond_the_cell_eV": 0.33, "states": [{"charge": 0, "net_spin_μB": 0, "structure_in_HSE06": "One O lies between the sites, with 1 O at 1.48 Å and 1 Zr at 2.02 Å. One Zr lies on a 4-fold site of Si, with 5 O at 1.92 to 2.16 Å. Those two atoms are 2.02 Å apart.", "relaxation_energy_eV": {"HSE06": 2.8, "DD-r²SCAN": 3.39, "HISS": 3.28, "r²SCAN": 2.18}, "phonon_energy_meV": {"HSE06": 41, "DD-r²SCAN": 39, "HISS": 36, "r²SCAN": 41}, "Huang_Rhys_factor": {"HSE06": 63.0, "DD-r²SCAN": 81.0, "HISS": 86.0, "r²SCAN": 48.0}}, {"charge": -1, "net_spin_μB": 1, "structure_in_HSE06": "One O lies between the sites, with 1 Si at 1.79 Å, 1 O at 2.04 Å and 1 Zr at 2.06 Å. One Zr lies on a 4-fold site of Si, with 5 O at 1.95 to 2.06 Å. One O lies between the sites, with 1 Si at 1.67 Å, 1 O at 2.04 Å and 1 Zr at 2.05 Å. A 2-fold site of O is empty, 1.19 Å from the O, 1.36 Å from the Zr and 1.03 Å from the O.", "relaxation_is_a_rough_one_from_an_extended_curve_in": "HSE06 and r²SCAN", "relaxation_energy_eV": {"HSE06": 5.05, "DD-r²SCAN": 5.57, "HISS": 5.27, "r²SCAN": 4.52}, "phonon_energy_meV": {"HSE06": 49, "DD-r²SCAN": 47, "HISS": 47, "r²SCAN": 47}, "Huang_Rhys_factor": {"HSE06": 100.0, "DD-r²SCAN": 110.0, "HISS": 110.0, "r²SCAN": 92.0}}], "electron_capture": {"reaction": "Zr_Si–O_i(0) + e⁻ → Zr_Si–O_i(-1)", "centre": "neutral", "energy_released_eV": {"HSE06": 4.13, "DD-r²SCAN": 5.29, "HISS": 4.55, "r²SCAN": 3.95}, "barrier_rests_on_an_extended_curve_in": "HSE06, HISS and r²SCAN", "barrier_on_the_curves_eV": {"HSE06": 0.04, "DD-r²SCAN": 0.0, "HISS": 0.05, "r²SCAN": 0.02}, "Marcus's_barrier_eV": {"HSE06": 0.0, "DD-r²SCAN": 0.04, "HISS": 0.0}, "absorbed_light_that_frees_the_carrier_eV": {"HSE06": 6.92, "DD-r²SCAN": 8.68, "HISS": 7.83, "r²SCAN": 6.13}, "direct_multiphonon_cross_section_at_300_K_cm²": {"HSE06": 2.5e-16, "DD-r²SCAN": 9.5e-16, "HISS": 1.8e-16, "r²SCAN": 4.9e-16}, "its_range_among_the_hybrids_in_decades": 0.7, "in_HSE06": {"coupling_eV_per_u½Å": 0.0086, "coupling_taken_at": "Zr_Si–O_i(-1)", "Sommerfeld_factor_at_300_K": 1.0, "coefficient_at_300_K_cm³_per_s": 4.1e-09, "cross_section_cm²": {"150 K": 2.8e-16, "450 K": 2.3e-16}, "its_activation_energy_near_300_K_eV": 0.0}}, "hole_capture": {"reaction": "Zr_Si–O_i(-1) + h⁺ → Zr_Si–O_i(0)", "centre": "attractive", "energy_released_eV": {"HSE06": 3.7, "DD-r²SCAN": 5.29, "HISS": 4.43, "r²SCAN": 2.66}, "barrier_on_the_curves_eV": {"r²SCAN": 0.09}, "Marcus's_barrier_eV": {"HSE06": 0.0, "DD-r²SCAN": 0.04, "HISS": 0.0}, "emitted_light_eV": {"HSE06": 0.9, "DD-r²SCAN": 1.9, "HISS": 1.14, "r²SCAN": 0.48}, "its_width_at_0_K_eV": {"HSE06": 0.66, "DD-r²SCAN": 0.76, "HISS": 0.72}, "doubts_on_the_cross_section": "In HSE06, HISS and r²SCAN the curves cross close to the minimum at which the coupling was taken, where a coupling that is linear in the move vanishes, so the cross-section may be off tenfold or more, mostly by being too small. An attractive centre often captures much faster through its hydrogen-like states.", "direct_multiphonon_cross_section_at_300_K_cm²": {"HSE06": 1.1e-15, "DD-r²SCAN": 7.3e-19, "HISS": 4.3e-16, "r²SCAN": 7e-15}, "its_range_among_the_hybrids_in_decades": 3.2, "in_HSE06": {"coupling_eV_per_u½Å": 0.036, "coupling_taken_at": "Zr_Si–O_i(-1)", "Sommerfeld_factor_at_300_K": 63.0, "coefficient_at_300_K_cm³_per_s": 6.4e-09, "cross_section_cm²": {"150 K": 1.4e-15, "450 K": 1.4e-15}, "its_activation_energy_near_300_K_eV": 0.01}}, "agreement_between_methods": {"the_level_lies": {"in the gap's lower half": "HSE06, HISS and r²SCAN", "in the gap's upper half": "DD-r²SCAN"}, "the_lower_barrier_on_the_curves_is": {"the electron's": "HSE06, DD-r²SCAN, HISS and r²SCAN"}, "the_electron's_capture_is": {"not inverted": "HSE06, DD-r²SCAN, HISS and r²SCAN"}, "the_hole's_capture_is": {"inverted": "HSE06, DD-r²SCAN, HISS and r²SCAN"}, "range_of_λ_among_the_hybrids_as_percent_of_its_mean": 13}, "atoms_in_HSE06": {"orbital_that_takes_the_carrier": "By Löwdin's projections at x = 0.5 and one k-point, which can make like atoms differ, it has 53% on O1 (mostly p) and 42% on O2 (mostly p), and 0% on the half of the atoms that is furthest from the defect.", "bonds_and_near_distances_that_change_most_Å_from_0_to_-1": ["O1–O2 1.475 → 2.041", "Si1–O1 2.294 → 1.788", "Zr1–O2 2.155 → 2.052", "Si1–O8 1.599 → 1.692", "Si1–O6 1.597 → 1.658", "Si1–O7 1.602 → 1.656"], "columns": "atom | place at x = 0, in Å from the defect's middle | move to x = 1, in Å | moments at x = 0 and 1, in μB | Bader charges likewise", "nearest_atoms": ["O1 | -0.38 -0.94 0.06 | 0.27 -0.27 -0.23 | 0.00 0.55 | -0.61 -1.08", "Zr1 | 0.38 0.94 -0.06 | -0.12 -0.11 -0.07 | 0.00 -0.01 | 2.69 2.71", "O2 | -1.05 -0.30 -1.09 | -0.16 0.37 -0.24 | 0.00 0.41 | -0.92 -1.22", "O3 | -0.74 2.31 0.68 | -0.01 -0.05 0.04 | 0.00 0.00 | -1.50 -1.52", "O4 | 1.66 0.41 1.30 | -0.09 -0.04 -0.01 | 0.00 0.00 | -1.49 -1.52", "O5 | 1.47 1.57 -1.53 | 0.00 0.01 0.07 | 0.00 0.00 | -1.51 -1.52", "Si1 | -0.67 -1.54 -2.13 | 0.02 0.14 0.26 | 0.00 0.01 | 3.34 3.34", "O6 | -1.19 -2.90 -1.46 | -0.13 0.02 -0.03 | 0.00 0.00 | -1.67 -1.67", "O7 | 0.89 -1.51 -2.47 | 0.00 0.02 0.01 | 0.00 0.00 | -1.67 -1.68", "O8 | -1.51 -1.08 -3.41 | 0.08 -0.13 0.05 | 0.00 0.01 | -1.67 -1.66"]}, "curves_in_HSE06": {"columns": "x | Q in u½Å | the cell's energy in eV above its own minimum, of Zr_Si–O_i(0) | of Zr_Si–O_i(-1). Brackets mark a point that the curve leaves out, as one charge's electrons are changing their state there or before it, and a dash one that wasn't obtained.", "points": ["-0.76 | -3.21 | 2.571 | –", "-0.57 | -2.40 | 1.407 | –", "-0.39 | -1.63 | 0.622 | –", "-0.21 | -0.91 | 0.179 | (4.839)", "0.00 | 0.00 | 0.000 | (4.539)", "0.25 | 1.06 | 0.201 | 2.746", "0.50 | 2.12 | 0.734 | 1.231", "0.75 | 3.17 | 1.517 | 0.311", "1.00 | 4.23 | 2.463 | 0.000", "1.17 | 4.94 | 3.150 | 0.144", "1.34 | 5.68 | 3.921 | 0.603", "1.52 | 6.43 | (4.838) | 1.398", "1.71 | 7.23 | (6.036) | 2.584"]}, "host_crystal": {"primitive_cell_Å": ["4.9192 0.0000 0.0000", "-2.4596 4.2602 0.0000", "0.0000 0.0000 5.4160"], "supercell_matrix": [[-2, 1, 0], [-2, -3, 0], [2, 1, 2]], "nearest_image_Å": 13, "means_over_directions_in_r²SCAN": {"optical_permittivity": 2.4, "static_permittivity": 4.5, "mean_longitudinal_optical_phonon_meV": 124}, "masses_of_one_band_and_valley_in_HSE06": {"electron": {"density_of_states": 0.49, "harmonic_mean": 0.49}, "hole": {"density_of_states": 4.2, "harmonic_mean": 3.0}}}, "notes_on_the_results": {"notes_with_values_in_HSE06_unless_they_name_another_method": ["At the other charge's structure Zr_Si–O_i(0) has a lower electronic state than the one whose values are given: by 0.24 eV in HSE06 (net spin 0 μB), 0.91 eV in DD-r²SCAN (net spin 0 μB), 0.58 eV in HISS (net spin 0 μB) and 0.08 eV in r²SCAN (net spin 0 μB).", "In HISS the carrier changes its orbital on the defect between the minima. The curves keep to one orbital, so barriers beyond that change are less sure.", "In HISS an atom moves by over 0.6 Å, so one straight vibration describes the change only roughly.", "A level that involves a strongly relaxed state can depend on the cell. "]}, "run_times": ["HSE06 relaxation and search for lower electronic states in our DFT code, 3 runs (145 atoms): 19 to 27 s each on one H100.", "HSE06 in our DFT code: both charges' relaxations, the points of both curves, and the searches for lower electronic states (145 atoms): 126 s on one H100.", "HSE06 relaxation of the perfect supercell, and band edges in the primitive cell, in our DFT code (144 atoms): 15 s on one H200.", "HSE06 electron–phonon couplings with the band edges in our DFT code (145 atoms): 133 s on one H100.", "DD-r²SCAN in our DFT code: both charges' relaxations, the points of both curves, and the searches for lower electronic states (145 atoms): 222 s on one H100.", "DD-r²SCAN relaxation of the perfect supercell, and band edges in the primitive cell, in our DFT code (144 atoms): 14 s on one H200.", "HISS in our DFT code: both charges' relaxations, the points of both curves, and the searches for lower electronic states (145 atoms): 225 s on one H100.", "HISS relaxation of the perfect supercell, and band edges in the primitive cell, in our DFT code (144 atoms): 24 s on one H200.", "r²SCAN in our DFT code: both charges' relaxations, the points of both curves, and the searches for lower electronic states (145 atoms): 671 s on 32 vCPUs (AMD EPYC 9755).", "r²SCAN relaxation of the perfect supercell, and band edges in the primitive cell, in our DFT code (144 atoms): 10 s on 32 vCPUs (AMD EPYC)."]}